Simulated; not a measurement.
{"formula": "LiCuCdF6", "space_group": "P-31c", "property": "orbital make-up of the electronic states", "method": {"name": "r²SCAN, with Löwdin's projections of the states", "program": "our DFT code", "known_error": "In our tests on 61 crystals, our DFT code and VASP agreed within 0.05 eV on a centre and 1 point on a share nine times in ten, but another choice of orbitals often changes a share by 10 to 60% of itself, and typically moves a centre by 0.1 eV, or by 0.3 for an early metal's d and 0.7 for a metal's p."}, "notes": ["Our DFT code projects the states on free atoms' orbitals, made orthogonal by Löwdin's method, and our own script averages over energy, so counts and shares are approximate.", "A shell's centre is the mean energy of the middle 80% of its filled states, over all its element's atoms, and its marks are the means around their 10% and 90% points. Its count includes its share of the bonds, so a formally empty shell has one too.", "What a shell has below the lowest energy that is counted, as in the 2s bands of N, O and F, is left out, so its count can be short.", "In our tests against measurement (in arXiv:1505.05245 and arXiv:2007.11150), r²SCAN put the d states of Zn and Cd 1.6 to 3.2 eV too high.", "Energies are from the valence-band top, and states are counted down to −12 eV, or −17 for Cd 4d. A shell may have gaps between its marks, so its centre is a mean and needn't be a level. Weight in a distant band can pull a mark far out, and the centre too.", "The shares of the highest filled and the lowest empty state are means over any states that are degenerate with them. Those within 0.3 eV can differ, since a flatter band nearby can outweigh that state.", "The rest of the states lies in shells that aren't named, such as most elements' outer s, or in no orbital, as between the atoms. Most metals' empty p shells aren't projected on, so their neighbours' counts and shares take in part of that weight.", "The remaining notes are on the crystal's structure and ground state.", "r²SCAN can choose the wrong magnetic order, or give one to a crystal that really has none."], "caution": "The crystal's structure or ground state is in some doubt; see the notes after the results.", "structure": {"cell": {"a": 5.038, "c": 9.539}, "sites": [["Li", "2c", "1/3", "2/3", 0.25], ["Cu", "2d", "2/3", "1/3", 0.25], ["Cd", "2b", 0, 0, 0], ["F", "12i", 0.0153, 0.3653, 0.6387]], "relaxed_in": "r²SCAN", "starting_structure": "a calculated one from the Alexandria database"}, "values": {"filled_shells": {"Cu 3d": {"electrons_per_atom": 8.7, "centre_eV": -3.17, "lower_mark_eV": -5.4, "upper_mark_eV": -0.7}, "Cd 4d": {"electrons_per_atom": 9.9, "centre_eV": -4.77, "lower_mark_eV": -5.7, "upper_mark_eV": -2.3}, "F 2p": {"electrons_per_atom": 5.7, "centre_eV": -2.04, "lower_mark_eV": -4.5, "upper_mark_eV": -0.6}}, "shares_within_0.3_eV_of_the_valence_band_top_percent": {"F 2p": 70, "Cu 3d": 23, "Cd 4d": 6, "the rest": 2}, "shares_within_0.3_eV_of_the_conduction_band_bottom_percent": {"Cu 3d": 57, "F 2p": 39, "Cd 4d": 1, "the rest": 3}, "shares_of_the_highest_filled_state_percent": {"F 2p": 72, "Cu 3d": 17, "Cd 4d": 10, "the rest": 1}, "shares_of_the_lowest_empty_state_percent": {"Cu 3d": 58, "F 2p": 38, "the rest": 4}}, "ground_state": {"method": "r²SCAN", "program": "our DFT code", "energy_above_hull_meV_per_atom": 0, "magnetic_order": "antiferromagnetic"}, "notes_on_the_results": {"notes": ["The remaining notes are on the crystal's structure and ground state.", "Without a U, the gap in r²SCAN of a compound with moments on an open d shell can be several times too narrow."]}, "run_times": {"this_property": ["Our DFT code, r²SCAN single point with density of states (18 atoms, 108 k-points, 1,014-point k-mesh for the density of states, spin-polarised): 79 s on 16 vCPUs (Intel Xeon)."]}}